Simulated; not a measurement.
{"material": "amorphous SiO₂/largely crystalline HfO₂ with an oxide layer of 75% Lu and 25% Ca", "family": "dipole layers between amorphous silica and largely crystalline hafnia", "design": {"dopant": "Ca", "codopant": "Lu", "share": 75}, "added_cations_1e14_per_cm2": {"Ca": 1.81, "Lu": 5.44}, "method": "Learned potentials made this structure. NEP89 quenched the two films, and PET-MAD relaxed them, and then, with every mass set to 25 u, melted the middle of the stack at 5000 K, held it at 3200 K for 4.5 ps, cooled it to 1400 K in 9 ps and then to 100 K, and relaxed it. r²SCAN at 500 eV (PAW, Γ point, dipole correction) then relaxed it for up to 12 steps, towards 0.12 eV/Å. Atoms tagged 0 stayed where the potentials put them, and those tagged 2 moved as one body. The undoped stacks' and crystalline oxides' values were calculated beforehand in the DFT code, with the same PAW files. A threshold shift is the vacuum step of a blank, which is the same stack with a layer of HfO₂, less this stack's.", "check_against_measurements": "This method missed its check: for six elements, differences between mean shifts were 0.32 V off, where 0.25 was allowed and predicting no change gives 0.44. That supports a large change's direction, and not its size. The other quantities are unchecked. No measured shift was compared for Ca. No measured shift was compared for Lu.", "limits": "There is no silicon channel, gate metal or fixed charge, and the layer was put at the interface by hand. The potentials have no explicit long-range electrostatics. PET-MAD's energies favour large dipoles more than r²SCAN's do, so it probably exaggerates differences between layers. The slab's free faces can set its gap. The melt's height is fixed by an assumed volume for each oxide, which the added thickness mostly repeats.", "note": "This is one small glass. Its step scatters from glass to glass by 0.6 to 1.2 V, depending on the layer, so only the mean of many is a prediction. A state's shares are as the DFT code divides it among the atoms, and another division would give other shares.", "zero_of_the_shifts": "The blank only adds HfO₂ to HfO₂, which should shift nothing, yet its vacuum step lies 0.26 ± 0.05 V from that of the stack with no layer, for an unknown cause. So the zero of these shifts is unsure by about that much, and those from the blank were mostly more negative than the measured ones.", "threshold_shift_of_all_cells_V": {"mean": -0.442, "standard_error": 0.078, "cells": 128, "mean_from_the_stack_with_no_layer": -0.178}, "r2SCAN": {"vacuum_step_hafnia_less_silica_eV": -0.001, "slab_gap_eV": 3.747, "highest_filled_state_shares": {"O": 0.92, "Si": 0.02, "Hf": 0.02, "Ca": 0.0, "Lu": 0.04}, "lowest_empty_state_shares": {"O": 0.61, "Si": 0.38, "Hf": 0.0, "Ca": 0.0, "Lu": 0.01}, "threshold_shift_V": -1.592, "largest_force_left_eV_per_angstrom": 0.058, "dopants": {"Ca": {"effective_coordination_number": 5.03, "oxygen_bond_angstrom": 2.377, "share_of_its_oxygens_on_Si": 0.56, "share_of_its_oxygens_on_Hf": 0.33}, "Lu": {"effective_coordination_number": 5.14, "oxygen_bond_angstrom": 2.198, "share_of_its_oxygens_on_Si": 0.48, "share_of_its_oxygens_on_Hf": 0.48}}, "Si_O_Si_bridges": 41, "oxygens_on_one_Si": 12, "O_O_bonds": 0}, "structure_from_the_learned_potentials": {"cell_angstrom": [10.5, 10.5, 29.0], "elements": "O O O Si O O Si O O Si Si Si O O Si Si O Si O Si O Si Si Si O O Si O Si O O O Si Si O O Si O O Si O O Si O O O O O O O O O O Si O Si Si O O Si O O O O O O O O Si O O O O O O O Hf Hf Hf Hf Hf Hf O Hf O Hf O O O O Hf O Hf O O O Hf O O Hf O O O O O O Hf Hf O O O O Hf Hf O O O O O O O O O O Hf O O O O O Hf Hf Hf Hf O Hf O Hf O O O O O Hf Ca Lu O O O O O Ca O Lu Lu O O Lu Lu O O O Lu", "tags": "1001000010000011101111011111001000101000010000101111001100011000011101012112222121111112122211222211221111112121212121112122212122112222121212211111111111111111111", "positions_angstrom": [[1.234, 2.597, 11.35], [1.394, 6.51, 7.592], [8.62, 4.161, 5.334], [0.761, 5.859, 12.319], [8.257, 10.079, 8.874], [5.277, 7.773, 5.806], [3.845, 8.242, 6.374], [9.301, 0.424, 6.772], [5.119, 8.377, 10.301], [4.896, 7.31, 9.085], [1.675, 0.043, 8.96], [8.517, 4.153, 8.462], [9.757, 8.275, 7.506], [2.667, 0.768, 7.923], [8.869, 0.064, 10.275], [6.963, 3.445, 13.569], [7.971, 2.21, 13.349], [6.628, 7.547, 6.66], [4.253, 5.982, 9.837], [1.956, 1.243, 11.8], [5.611, 2.387, 10.328], [7.06, 8.48, 13.975], [4.367, 3.67, 6.377], [4.963, 8.332, 11.969], [0.929, 0.623, 12.961], [1.274, 5.659, 13.765], [8.361, 5.217, 11.429], [0.133, 7.405, 12.266], [2.022, 5.938, 6.209], [6.277, 7.185, 8.227], [9.411, 9.274, 11.042], [3.202, 4.806, 6.242], [3.911, 0.792, 6.912], [8.727, 9.536, 7.423], [5.414, 2.872, 13.594], [3.847, 7.892, 7.978], [9.661, 7.681, 11.006], [3.892, 2.138, 5.954], [4.679, 3.568, 7.966], [0.535, 7.675, 8.312], [0.061, 2.708, 6.503], [7.254, 4.603, 12.408], [7.195, 4.681, 6.004], [7.486, 8.92, 6.592], [1.434, 8.998, 8.556], [0.747, 5.16, 5.492], [7.794, 9.902, 13.795], [3.81, 9.864, 6.131], [10.409, 7.15, 9.69], [8.911, 1.382, 11.007], [6.409, 7.895, 12.59], [3.405, 1.666, 12.483], [7.202, 4.192, 7.542], [10.064, 4.243, 6.154], [8.325, 6.821, 11.217], [3.524, 5.76, 11.328], [5.148, 2.332, 8.895], [7.341, 6.294, 5.943], [0.371, 0.977, 8.759], [3.832, 3.129, 13.143], [2.132, 0.198, 10.504], [2.702, 7.331, 5.62], [9.688, 4.899, 7.605], [8.979, 2.593, 8.579], [5.714, 4.137, 5.526], [1.89, 5.743, 11.158], [3.894, 4.38, 12.092], [8.226, 4.642, 9.936], [9.943, 1.676, 7.627], [3.942, 7.051, 12.215], [5.21, 1.019, 7.908], [4.498, 9.655, 12.716], [10.056, 0.736, 23.666], [8.306, 9.588, 17.963], [8.427, 1.657, 17.677], [1.306, 3.129, 21.65], [3.059, 4.546, 22.131], [1.306, 1.884, 23.238], [8.312, 7.128, 23.241], [10.117, 5.616, 18.39], [6.558, 4.547, 22.13], [8.36, 2.9, 19.445], [10.105, 1.729, 19.526], [8.305, 8.235, 19.472], [1.418, 1.454, 17.654], [3.066, 0.23, 17.94], [2.884, 3.238, 14.442], [8.318, 8.378, 21.658], [8.238, 4.354, 18.038], [1.308, 5.657, 21.85], [10.059, 9.792, 22.144], [1.31, 8.378, 21.658], [1.35, 2.786, 19.448], [8.35, 6.776, 17.965], [10.062, 8.425, 23.62], [3.058, 8.426, 23.614], [8.308, 1.881, 23.236], [3.056, 3.179, 23.606], [4.427, 6.775, 18.502], [6.516, 5.555, 18.459], [10.057, 3.177, 23.611], [4.807, 0.408, 21.847], [9.981, 7.103, 19.806], [10.045, 9.6, 19.933], [4.968, 9.278, 17.763], [1.582, 6.584, 18.672], [4.982, 8.376, 19.583], [3.073, 5.281, 18.159], [4.809, 5.661, 21.843], [1.258, 9.428, 17.92], [6.555, 3.178, 23.602], [6.573, 4.231, 20.055], [3.056, 9.795, 22.14], [6.624, 0.415, 17.912], [3.062, 5.984, 23.659], [6.596, 7.072, 19.795], [8.31, 0.404, 21.852], [10.102, 4.254, 19.954], [3.336, 0.087, 15.898], [1.358, 4.106, 17.858], [3.057, 0.738, 23.662], [3.021, 4.216, 19.997], [1.305, 0.406, 21.853], [4.805, 3.134, 21.647], [6.557, 9.795, 22.139], [6.664, 1.765, 19.527], [6.559, 5.984, 23.658], [10.419, 2.886, 14.718], [8.313, 3.129, 21.65], [8.31, 5.657, 21.847], [10.089, 0.271, 17.978], [4.815, 2.758, 19.524], [4.806, 1.884, 23.232], [4.811, 7.13, 23.237], [10.058, 5.982, 23.663], [10.059, 4.544, 22.135], [6.55, 0.845, 15.961], [1.309, 7.129, 23.242], [4.869, 4.181, 18.106], [6.56, 8.426, 23.611], [3.091, 9.294, 19.864], [4.809, 8.383, 21.655], [6.555, 0.738, 23.66], [1.169, 8.31, 19.57], [1.523, 1.305, 15.164], [8.483, 1.799, 15.467], [5.762, 8.652, 14.992], [7.446, 3.995, 15.016], [8.246, 7.47, 14.481], [4.763, 1.354, 18.002], [10.223, 5.644, 16.376], [9.878, 9.239, 14.12], [9.899, 4.859, 11.996], [8.188, 5.851, 15.807], [4.6, 7.456, 16.338], [3.067, 5.878, 16.257], [3.0, 1.635, 19.67], [5.014, 0.188, 14.542], [1.364, 4.545, 15.458], [6.189, 6.186, 16.552], [6.568, 9.615, 19.957], [10.016, 0.243, 15.887], [10.04, 2.494, 12.597]]}, "structure_after_r2SCAN": {"cell_angstrom": [10.5, 10.5, 29.0], "elements": "O O O Si O O Si O O Si Si Si O O Si Si O Si O Si O Si Si Si O O Si O Si O O O Si Si O O Si O O Si O O Si O O O O O O O O O O Si O Si Si O O Si O O O O O O O O Si O O O O O O O Hf Hf Hf Hf Hf Hf O Hf O Hf O O O O Hf O Hf O O O Hf O O Hf O O O O O O Hf Hf O O O O Hf Hf O O O O O O O O O O Hf O O O O O Hf Hf Hf Hf O Hf O Hf O O O O O Hf Ca Lu O O O O O Ca O Lu Lu O O Lu Lu O O O Lu", "tags": "1001000010000011101111011111001000101000010000101111001100011000011101012112222121111112122211222211221111112121212121112122212122112222121212211111111111111111111", "positions_angstrom": [[1.347, 2.589, 11.224], [1.394, 6.51, 7.592], [8.62, 4.161, 5.334], [0.869, 5.809, 12.155], [8.257, 10.079, 8.874], [5.277, 7.773, 5.806], [3.845, 8.242, 6.374], [9.301, 0.424, 6.772], [5.116, 8.376, 10.28], [4.896, 7.31, 9.085], [1.675, 0.043, 8.96], [8.517, 4.153, 8.462], [9.757, 8.275, 7.506], [2.667, 0.768, 7.923], [8.85, 0.027, 10.298], [7.119, 3.399, 13.518], [8.161, 2.182, 13.351], [6.628, 7.547, 6.66], [4.327, 5.94, 9.781], [2.067, 1.247, 11.712], [5.675, 2.392, 10.306], [7.143, 8.363, 13.707], [4.367, 3.67, 6.377], [4.932, 8.24, 11.93], [1.033, 0.65, 12.868], [1.479, 5.53, 13.541], [8.421, 5.237, 11.396], [0.28, 7.368, 12.175], [2.022, 5.938, 6.209], [6.277, 7.185, 8.227], [9.539, 9.264, 10.978], [3.202, 4.806, 6.242], [3.911, 0.792, 6.912], [8.727, 9.536, 7.423], [5.585, 2.804, 13.482], [3.847, 7.892, 7.978], [9.737, 7.664, 10.988], [3.892, 2.138, 5.954], [4.679, 3.568, 7.966], [0.535, 7.675, 8.312], [0.061, 2.708, 6.503], [7.355, 4.566, 12.37], [7.195, 4.681, 6.004], [7.486, 8.92, 6.592], [1.434, 8.998, 8.556], [0.747, 5.16, 5.492], [7.734, 9.788, 13.266], [3.81, 9.864, 6.131], [10.402, 7.089, 9.651], [8.988, 1.368, 10.992], [6.309, 7.593, 12.53], [3.542, 1.648, 12.321], [7.202, 4.192, 7.542], [10.064, 4.243, 6.154], [8.387, 6.847, 11.245], [3.554, 5.697, 11.232], [5.148, 2.332, 8.895], [7.341, 6.294, 5.943], [0.371, 0.977, 8.759], [4.003, 3.072, 13.023], [2.197, 0.152, 10.472], [2.702, 7.331, 5.62], [9.688, 4.899, 7.605], [8.979, 2.593, 8.579], [5.714, 4.137, 5.526], [1.94, 5.634, 10.95], [4.01, 4.35, 12.005], [8.214, 4.698, 9.904], [9.943, 1.676, 7.627], [3.825, 7.032, 12.107], [5.21, 1.019, 7.908], [4.589, 9.585, 12.681], [10.383, 0.574, 23.441], [8.625, 9.435, 17.74], [8.728, 1.502, 17.606], [1.634, 2.967, 21.425], [3.386, 4.384, 21.906], [1.634, 1.722, 23.013], [8.64, 6.966, 23.016], [10.447, 5.492, 18.176], [6.886, 4.385, 21.906], [8.673, 2.774, 19.272], [10.435, 1.585, 19.357], [8.618, 8.089, 19.253], [1.711, 1.331, 17.468], [3.391, 0.118, 17.759], [3.094, 3.148, 14.342], [8.645, 8.216, 21.434], [8.556, 4.179, 17.78], [1.636, 5.495, 21.626], [10.387, 9.63, 21.919], [1.637, 8.216, 21.433], [1.659, 2.652, 19.23], [8.653, 6.627, 17.756], [10.39, 8.262, 23.396], [3.385, 8.264, 23.389], [8.635, 1.719, 23.011], [3.384, 3.017, 23.381], [4.696, 6.641, 18.318], [6.835, 5.406, 18.227], [10.384, 3.015, 23.386], [5.135, 0.246, 21.622], [10.3, 6.967, 19.577], [10.365, 9.45, 19.705], [5.259, 9.16, 17.571], [1.904, 6.439, 18.472], [5.296, 8.228, 19.375], [3.392, 5.138, 17.938], [5.137, 5.499, 21.618], [1.574, 9.298, 17.689], [6.883, 3.016, 23.377], [6.905, 4.096, 19.827], [3.383, 9.632, 21.915], [6.941, 0.277, 17.75], [3.39, 5.822, 23.434], [6.905, 6.923, 19.558], [8.637, 0.242, 21.627], [10.418, 4.115, 19.731], [3.661, 0.071, 15.73], [1.644, 3.989, 17.619], [3.385, 0.576, 23.437], [3.34, 4.072, 19.762], [1.633, 0.244, 21.628], [5.133, 2.972, 21.423], [6.885, 9.633, 21.915], [6.966, 1.624, 19.364], [6.887, 5.822, 23.434], [10.646, 2.914, 14.618], [8.641, 2.967, 21.425], [8.638, 5.495, 21.622], [10.398, 0.14, 17.803], [5.134, 2.629, 19.306], [5.134, 1.722, 23.007], [5.138, 6.968, 23.013], [10.386, 5.82, 23.439], [10.387, 4.382, 21.911], [6.94, 0.797, 15.808], [1.637, 6.967, 23.017], [5.198, 4.053, 17.875], [6.888, 8.264, 23.386], [3.406, 9.161, 19.65], [5.136, 8.221, 21.43], [6.883, 0.576, 23.435], [1.496, 8.172, 19.341], [1.776, 1.228, 15.054], [8.775, 2.054, 15.529], [6.012, 8.633, 14.87], [7.616, 4.019, 14.932], [8.427, 7.496, 14.231], [5.096, 1.232, 17.806], [10.508, 5.638, 16.166], [9.87, 9.448, 13.886], [9.973, 4.852, 11.89], [8.473, 5.907, 15.609], [4.854, 7.385, 16.163], [3.355, 5.776, 16.05], [3.316, 1.501, 19.452], [5.37, 0.179, 14.392], [1.63, 4.512, 15.293], [6.476, 6.159, 16.362], [6.892, 9.463, 19.73], [10.209, 0.28, 15.706], [10.184, 2.518, 12.532]]}, "run_times": ["melt and quench of 2 cells with the learned potential PET-MAD, 64 runs (163 atoms): 2,431 to 6,362 s each on 4 vCPUs (AMD EPYC, Intel Xeon).", "r²SCAN relaxation, 128 runs (163 atoms): 152 to 1,458 s each on 16 vCPUs (AMD EPYC, Intel Xeon).", "HSE06 single point, 4 runs (163 atoms): 861 to 1,273 s each on 16 vCPUs (AMD EPYC, Intel Xeon)."]}